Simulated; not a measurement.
{"what": "The least recoil energy that knocks H off a surface, as in sputtering and in the ion step of plasma atomic layer etching", "surface": "amorphous HfO₂ with 6.7 OH per nm²", "kick": "It's given to the H atom, along the outward normal.", "series": "Other records change the material, its ending, the modifier, its coverage, the kicked atoms or the angle.", "method": "Born–Oppenheimer molecular dynamics in plane-wave PAW DFT, with r²SCAN in VASP, a cutoff of 400 eV and no dipole correction. It has Γ alone, Gaussian smearing of 0.08 eV, whose free energy it follows, and the PAW files H, Hf_pv and O.", "search": "The kicked atoms are given one common velocity, and the rest start still, at 0 K. Velocity Verlet moves them on VASP's forces, with no thermostat and a time step that keeps each move under about 0.1 Å. As bonds stretch, the electrons are solved again from spin-polarised starts, and a lower state is taken. A trial near the threshold then goes back to about where that state became the lower. The energy that it still gains is added to the outward motion of the kicked atoms and their ligands. A trial ends once the leading atom has turned back, or has come clear, with whatever it carries, by 2.5 Å more than the covalent radii's sum and at least 4 Å, or by 0.8 Å less once it's over the whole slab and pulled by under 0.2 eV/Å. One that does neither in 1.6 ps or 700 steps, or that nears the slab's next image, counts as not leaving. One that is clear counts as leaving if it has energy to spare. That is its kinetic energy along the normal, less the binding that remains and the numerical drift of the total energy, of which a hot molecule, or one with atoms that weren't kicked, is charged only its rise's share. The binding comes from the slab and the fragment calculated apart, each neutral and as it stands. Kicks are tried until one that takes it off and one that doesn't lie within 6%. That assumes that a stronger kick never does less, which can fail where the atom runs into others or can take them with it. Where that seemed likely, a weaker kick was tried too.", "limits": "This is one site and one direction, and counts only the first flight. What leaves is taken to be neutral, and the electrons stay in their lowest state that was found. Their total spin is free to change, which a real flight may be too quick for, and would then cost more. There are no vibrations, which would spread the threshold, and no spin–orbit coupling, which would lower it for a heavy open-shell atom. It isn't the ion energy at which sputtering begins, since an ion passes on only part of its energy, and that has to be turned outwards.", "check_against_measurements": "Three thresholds in r²SCAN were checked against electron-beam damage. A threshold's largest part is the energy to free an atom, which was checked by 24 elements' cohesive energies, without zero-point or spin–orbit terms. In r²SCAN those are a mean of 0.36 eV (6%) off, and the differences between elements 0.51 eV (25%), of which 94% have the right sign. The three thresholds meet the marks that were set beforehand, and those differences miss theirs, of 20%. Neither check has a surface of this sort, so it's unchecked.", "slab": "Hf₂₈H₁₄O₆₃, over 119 Å². The slab was cut from a glass that the learned potential PET-MAD-S 1.6 quenched from the melt, and that r²SCAN+rVV10 relaxed to zero stress. Its lower part is held, and carries three split water molecules. That potential placed the water, and annealed the slab, and r²SCAN+rVV10 then chose among several forms. This is one patch of 1.2 nm² of one glass, whose sites differ from each other and from other patches'. Its lattice is r²SCAN+rVV10's, from our DFT code. Its free atoms were relaxed in r²SCAN in VASP, to a largest force of 0.03 eV/Å.", "threshold_in_r²SCAN": {"eV": 6.02, "between_eV": [5.854, 6.176], "found": "as the middle of those two kicks, to within 2.7%", "the_H_leaves_just_above_it_as": "H", "ratio_to_the_frozen_removal_energy": 1.18, "note": "After a kick of 5.854 eV, H turns back, with any bonds to the slab stretched far or broken. It then still has 0.7 eV of sideways motion, and wasn't followed further, so it might bounce off, and a kick under this threshold remove it in the end."}, "the_kicked_atoms": {"about": "In r²SCAN, before the kick. Bonds are judged by distance, up to 1.25 times the covalent radii's sum, but none is counted between a compound's cations, and only one for an H on a non-metal. Bader's charges scatter by about 0.1 e between like atoms.", "kicked_mass_Da": 1.0, "depth_of_the_H_under_the_highest_atom_Å": 0.0, "bonds_to_the_rest_Å": {"H–O": [0.96]}, "Bader_charges_e": {"the_kicked_H": 0.61, "mean_of_the_atoms_that_hold_it": {"O": -1.3}}, "the_slab's_gap_on_these_k_points_eV": 4.29}, "frozen_removal_energy": {"about": "The energy to take the kicked atoms far away with every atom frozen, theirs and the slab's, as single points on the r²SCAN structure. The slab and the free atoms are each neutral, and each the lowest that a few starting spins led to. The other methods start from r²SCAN's electronic states, and only rVV10 has long-range dispersion. Nothing relaxes, so it's more than a desorption energy.", "eV": {"r²SCAN": 5.12, "r²SCAN+rVV10": 5.14, "PBEsol": 5.42, "RPBE": 4.97, "HSE06": 5.14}, "the_methods": "agree that it costs energy", "spread_eV": 0.44, "spread_%_of_r²SCAN's": 8.6, "moments_in_r²SCAN_μB": {"free H": 1, "the slab that is left": 1.0}}, "trials_in_r²SCAN": [{"kick_eV": 5.854, "outcome": "the H turned back, while still moving fast sideways", "after_fs": 13, "steps_calculated": 32, "highest_rise_Å": 1.49, "gained_by_changes_of_spin_state_eV": 0.02, "drift_of_the_total_energy_%_of_the_kick": 0.4}, {"kick_eV": 6.176, "outcome": "H leaves", "after_fs": 26, "steps_calculated": 50, "highest_rise_Å": 2.28, "kinetic_energy_along_the_normal_eV": 0.05, "binding_that_remains_eV": 0.02, "spare_eV": 0.06, "gained_by_changes_of_spin_state_eV": 0.04, "drift_of_the_total_energy_%_of_the_kick": -0.5}, {"kick_eV": 7.467, "outcome": "H leaves", "after_fs": 12, "steps_calculated": 38, "highest_rise_Å": 2.81, "kinetic_energy_along_the_normal_eV": 1.76, "binding_that_remains_eV": 0.01, "spare_eV": 1.72, "gained_by_changes_of_spin_state_eV": 0.03, "drift_of_the_total_energy_%_of_the_kick": 0.3}], "the_slowest_flight_that_left": {"about": "In r²SCAN, after the kick of 6.176 eV. The rise, the kinetic energy and the pull are along the normal, for the centre of mass of the kicked atoms with any ligands that hung on them, less any that have broken away. Their moment is that within the PAW spheres, which hold only part of it.", "columns": ["fs", "rise_Å", "kinetic_energy_eV", "the_cell's_potential_energy_eV", "pull_back_eV_per_Å", "moment_μB"], "rows": [[1.64, 0.53, 4.39, 1.68, 5.28, 0.0], [3.75, 1.03, 1.79, 3.81, 4.82, 0.0], [7.9, 1.55, 0.36, 4.91, 1.45, 0.31], [17.21, 2.01, 0.07, 5.25, 0.13, 0.38]], "hardest_pull_eV_per_Å": 5.39, "at_a_rise_of_Å": 0.7, "as_H_comes_clear": {"angle_from_the_normal_deg": 75, "kinetic_energy_of_its_sideways_motion_eV": 0.66, "kinetic_energy_of_the_slab_eV": 0.08, "largest_move_of_an_atom_of_the_slab_Å": 0.28}}, "least_energy_of_a_particle_that_could_give_the_kick": {"about": "By the kinematics of one elastic head-on collision, from the r²SCAN threshold. They hold only for one direct hit from behind the atom, as by an electron that has crossed a thin foil, and aren't thresholds for a plasma's ions.", "an_ion_eV": {"He": 9.36, "Ne": 33.2, "Ar": 62.6, "Kr": 128.0, "Xe": 199.0}, "an_electron_keV": 2.76}, "tests_of_the_method": {"The frozen removal energy in r²SCAN on a shifted 2×2 mesh": {"eV": 5.12, "difference_eV": 0.0, "difference_%": 0.0}, "The frozen removal energy in r²SCAN with harder or semicore PAW files at 600 eV": {"eV": 5.14, "difference_eV": 0.02, "difference_%": 0.4}}, "structure": {"about": "In Å, with atoms counted from 0.", "cell": [[11.045, 0.0, 0.0], [-0.301, 10.819, 0.0], [0.0, 0.0, 27.0]], "symbols": ["O", "O", "O", "Hf", "Hf", "O", "O", "O", "Hf", "O", "Hf", "Hf", "O", "O", "O", "O", "O", "Hf", "O", "Hf", "Hf", "O", "O", "Hf", "O", "O", "O", "O", "O", "Hf", "O", "O", "Hf", "O", "Hf", "Hf", "O", "Hf", "O", "O", "O", "O", "O", "O", "O", "O", "Hf", "Hf", "Hf", "O", "O", "Hf", "O", "O", "Hf", "O", "O", "O", "O", "Hf", "O", "Hf", "O", "Hf", "O", "O", "O", "O", "Hf", "O", "Hf", "O", "Hf", "Hf", "O", "O", "O", "O", "Hf", "O", "O", "O", "O", "Hf", "O", "H", "H", "O", "H", "H", "O", "H", "H", "O", "H", "H", "O", "H", "H", "O", "H", "H", "O", "H", "H"], "positions": [[4.261, 1.958, 4.916], [9.528, 8.735, 4.066], [10.165, 4.413, 4.75], [1.026, 4.792, 4.981], [-0.088, 9.996, 4.558], [4.146, 7.474, 2.655], [6.901, 8.256, 4.61], [1.971, 3.436, 3.627], [3.057, 7.979, 4.209], [5.046, 4.194, 6.951], [2.333, 1.742, 4.914], [5.618, 2.347, 6.356], [9.872, 0.572, 5.287], [7.57, 2.533, 5.751], [1.544, 9.102, 3.87], [0.983, 5.385, 6.872], [2.018, 6.307, 4.3], [8.725, 8.243, 5.782], [9.403, 6.454, 6.39], [8.717, 4.309, 6.109], [5.617, 9.168, 6.042], [10.53, 9.066, 6.431], [4.179, 6.117, 8.322], [4.028, 4.005, 8.752], [4.279, 2.08, 8.061], [5.564, 0.263, 6.567], [1.72, 0.124, 5.932], [3.958, 7.954, 6.117], [6.887, 7.56, 6.973], [8.797, 1.012, 6.78], [7.66, 9.826, 6.836], [9.74, 2.813, 7.216], [-0.152, 6.857, 7.828], [7.726, 4.499, 7.956], [0.732, 10.249, 7.7], [0.517, 3.438, 7.92], [1.548, 3.061, 6.13], [6.206, 5.764, 7.69], [1.466, 8.172, 7.661], [9.408, 8.091, 8.781], [9.954, 0.171, 8.254], [10.307, 5.039, 8.591], [6.846, 1.814, 8.203], [5.77, 4.236, 9.596], [5.192, 9.052, 8.168], [2.795, 10.173, 8.544], [5.153, 0.299, 8.627], [3.387, 7.977, 8.179], [7.381, 8.693, 8.742], [0.966, 1.477, 8.329], [3.898, 2.865, 11.307], [7.477, 3.124, 9.606], [-0.066, 3.154, 10.221], [0.39, 6.869, 9.908], [4.187, 4.673, 12.787], [6.747, 6.88, 9.457], [0.449, 9.91, 9.72], [4.417, 0.178, 10.513], [6.678, 10.451, 9.485], [10.787, 1.066, 9.98], [8.286, 4.692, 10.79], [10.226, 5.152, 10.57], [8.856, 1.723, 10.241], [2.246, 10.091, 10.745], [2.098, 3.849, 9.15], [6.565, 1.866, 11.082], [7.947, 8.76, 10.816], [3.008, 8.112, 10.232], [10.157, 8.594, 10.735], [5.874, 5.315, 11.825], [7.424, 6.687, 11.365], [5.036, 2.801, 13.597], [7.913, 0.132, 11.122], [4.931, 1.331, 12.071], [1.57, 1.229, 11.053], [9.622, 10.518, 11.365], [6.248, 10.711, 12.688], [0.747, 5.051, 11.799], [1.865, 3.332, 11.153], [9.459, 6.837, 11.59], [3.193, 5.2, 11.007], [3.119, 10.683, 12.685], [0.988, 8.615, 11.84], [1.926, 6.802, 11.365], [6.962, 5.309, 5.578], [6.879, 6.044, 4.958], [6.892, 8.544, 3.691], [1.034, 0.885, 3.479], [0.503, 1.544, 3.021], [2.618, 3.776, 3.006], [4.565, 9.685, 4.312], [4.377, 10.627, 4.22], [3.936, 6.808, 2.0], [2.951, 6.45, 13.151], [3.157, 6.906, 13.975], [2.525, 10.725, 13.445], [2.353, 3.603, 13.231], [1.68, 4.172, 13.633], [5.418, 2.799, 14.479], [6.665, 7.632, 12.945], [6.067, 7.137, 13.53], [5.792, 4.867, 10.906], [4.914, 5.529, 14.464], [5.641, 5.211, 15.007], [6.16, 9.786, 12.997]], "held_atoms": [0, 1, 2, 3, 4, 5, 6, 7, 8, 9, 10, 11, 12, 13, 14, 15, 16, 17, 18, 19, 20, 21, 24, 25, 26, 27, 28, 29, 30, 31, 32, 33, 34, 35, 36, 37, 38, 42, 44, 47, 84, 85, 86, 87, 88, 89, 90, 91, 92], "kicked_atoms": [103], "direction_of_the_kick": [0, 0, 1], "moves_of_over_0.2_Å_by_the_end_of_the_trial_at_6.176_eV": {"H 100": [0.21, 0.0, 0.16], "O 102": [0.09, -0.07, 0.26], "H 103": [-2.56, 0.74, 2.28]}}, "run_times": ["r²SCAN relaxation in VASP (105 atoms): 706 s on 32 vCPUs (Intel Xeon).", "single point in VASP (r²SCAN), 8 runs (104 to 105 atoms): 151 to 1,122 s each on 32 vCPUs (AMD EPYC, Intel Xeon).", "single points of a free atom or molecule in VASP, in several spin states (r²SCAN), 2 runs (1 atoms): 19 to 30 s each on 16 vCPUs (AMD EPYC, Intel Xeon).", "a leg of a r²SCAN trajectory in VASP, 5 runs (105 atoms): 985 to 4,805 s each on 32 vCPUs (AMD EPYC).", "single points in VASP (r²SCAN, r²SCAN+rVV10, PBEsol, RPBE), 2 runs (104 to 105 atoms): 197 to 399 s each on 32 vCPUs (AMD EPYC).", "single points of a free atom or molecule in VASP, in several spin states (r²SCAN, r²SCAN+rVV10, PBEsol, RPBE) (1 atoms): 44 s on 16 vCPUs (Intel Xeon).", "r²SCAN single point in VASP, with Bader's charges by critic2 (105 atoms): 172 s on 32 vCPUs (AMD EPYC).", "single points in VASP (r²SCAN, HSE06), 2 runs (104 to 105 atoms): 701 to 1,428 s each on 32 vCPUs (AMD EPYC, Intel Xeon).", "single points of a free atom or molecule in VASP, in several spin states (r²SCAN, HSE06) (1 atoms): 64 s on 16 vCPUs (AMD EPYC)."]}